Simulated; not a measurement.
{"formula": "SrZnAsO", "space_group": "P-3m1", "property": "electronic permittivity and Born charges", "method": {"name": "HSE06 perturbation theory, with the ions held, on the structure from r²SCAN", "program": "dft", "known_error": "In our tests of HSE06 on 19 crystals without moments, the electronic permittivity was typically 2% from the measured one, and at worst 35% too low."}, "notes": ["The indices and the reflectance, at normal incidence, hold well below the gap and above the vibrations, and the polarisability is by Clausius and Mossotti's relation. A single permittivity is a mean over directions, and the single index and the reflectance follow from the mean electronic permittivity. The principal indices are listed lowest first, and the birefringence is their spread.", "Tensors have x along a and y in the plane of a and b, and a Born tensor is that of the atom at its site's listed position, with a row for each direction of the field.", "The structure's stability wasn't tested in HSE06.", "The remaining notes are on the crystal's structure and ground state.", "The gap of an oxide of Zn, Cd, In or tetravalent Sn in r²SCAN is often half the real one."], "caution": "Some of these results are doubtful; see the notes after them.", "structure": {"cell": {"a": 4.259, "c": 10.001}, "sites": [["Sr", "2d", "1/3", "2/3", 0.1316], ["Zn", "2d", "1/3", "2/3", 0.6728], ["As", "2c", 0, 0, 0.3779], ["O", "2d", "1/3", "2/3", 0.8837]], "relaxed_in": "r²SCAN", "starting_structure": "a calculated one from the Alexandria database"}, "values": {"electronic_permittivity": 6.35, "refractive_index": 2.52, "principal_refractive_indices": [2.298, 2.624, 2.624], "birefringence": 0.326, "reflectance_below_the_gap": 0.186, "electronic_polarisability_Å3_per_formula_unit": 12.0, "electronic_permittivity_tensor": [[6.89, 0, 0], [0, 6.89, 0], [0, 0, 5.28]], "born_charges_e": [{"site": "Sr", "mean": 2.65, "tensor": [[2.34, 0, 0], [0, 2.34, 0], [0, 0, 3.28]]}, {"site": "Zn", "mean": 1.8, "tensor": [[2.04, 0, 0], [0, 2.04, 0], [0, 0, 1.3]]}, {"site": "As", "mean": -1.63, "tensor": [[-2.08, 0, 0], [0, -2.08, 0], [0, 0, -0.71]]}, {"site": "O", "mean": -2.82, "tensor": [[-2.29, 0, 0], [0, -2.29, 0], [0, 0, -3.88]]}]}, "ground_state": {"method": "r²SCAN", "program": "dft", "energy_above_hull_meV_per_atom": 23, "magnetic_order": "none"}, "notes_on_the_results": {"notes": ["Where the gap without exact exchange is narrow or closed, as it is here, HSE06's electronic permittivity can be far off."]}, "run_times": {"this_property": ["HSE06 single point (8 atoms, 75 k-points): 19 s on 16 vCPUs (Intel Xeon).", "HSE06 DFPT permittivity and Born charges with their ground state (8 atoms, 75 k-points, 1,176-point k-mesh for the field's response in a reduced basis, 18-point k-mesh for the exact exchange in that response): 14 min on 32 vCPUs (Intel Xeon).", "Together these used 7.6 vCPU-hours."]}}